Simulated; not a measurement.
{"material": "amorphous Si₆₉Ge₃₁ oxide", "nominal_atomic_percent": {"Ge": 10.33, "O": 66.67, "Si": 23.0}, "how_its_cells_were_made": "The learned potential PET-MAD-S 1.6 cooled 6 melts of about 100 atoms (starting temperature 4000 to 4500 K) at 88 to 99 K/ps, with its pressure corrected to DFT's, to 45% of their starting temperature, and then to 300 K in a few ps. VASP, in r²SCAN+rVV10 without spin, then relaxed each glass's atoms and volume at 0 K. Springs kept the hot anions from pairing. So fast a quench leaves more disorder than a real glass has, and the composition may really crystallise or unmix.", "cell": "Number 4 of 6. One cell's values scatter about the glass's.", "atoms_in_the_cell": {"Ge": 10, "O": 66, "Si": 23}, "structure": {"method": "A learned potential's quench, last relaxed in r²SCAN+rVV10 by our DFT code.", "cubic_cell_side_angstrom": 11.4, "positions_angstrom": {"Ge": [[6.76, 9.68, 2.52], [9.05, 6.15, 2.65], [6.76, 4.04, 3.53], [3.18, 9.96, 0.7], [3.39, 0.48, 5.76], [2.69, 2.55, 9.78], [0.26, 9.41, 1.3], [4.98, 4.48, 8.67], [7.16, 6.94, 8.88], [4.98, 2.94, 5.85]], "O": [[2.22, 0.56, 4.4], [0.93, 7.0, 4.67], [6.78, 11.4, 2.18], [3.29, 7.5, 3.61], [6.74, 9.06, 0.87], [3.56, 4.08, 9.65], [10.31, 6.65, 9.77], [9.21, 1.13, 2.66], [9.92, 2.25, 9.41], [9.55, 2.84, 0.63], [2.54, 4.99, 4.3], [10.77, 4.39, 10.5], [3.77, 2.82, 4.63], [9.97, 7.25, 3.59], [0.76, 8.36, 9.37], [10.64, 4.57, 8.02], [11.25, 9.84, 7.37], [3.5, 5.2, 0.88], [5.59, 6.12, 8.8], [8.11, 4.58, 10.93], [8.24, 4.96, 3.63], [1.11, 2.88, 9.07], [7.12, 8.52, 8.16], [4.65, 8.52, 7.43], [0.8, 8.59, 2.71], [4.94, 1.2, 6.19], [5.47, 4.86, 2.68], [5.51, 10.71, 8.61], [10.63, 10.57, 2.03], [8.46, 6.1, 8.04], [9.72, 0.46, 0.05], [9.02, 10.5, 6.13], [10.97, 9.31, 4.87], [6.36, 3.53, 9.13], [7.48, 0.65, 4.62], [3.46, 10.17, 5.94], [6.41, 3.68, 5.2], [1.35, 6.44, 11.06], [2.08, 1.25, 6.74], [3.74, 1.3, 9.12], [1.04, 2.84, 4.84], [2.38, 2.86, 2.55], [7.91, 7.13, 1.83], [4.14, 10.76, 10.91], [1.96, 8.27, 7.08], [6.47, 10.11, 6.19], [5.72, 6.48, 0.6], [1.16, 4.04, 0.7], [10.91, 7.17, 7.34], [3.42, 10.23, 2.45], [5.44, 8.77, 3.21], [5.71, 3.84, 0.26], [3.65, 8.27, 1.06], [10.85, 8.25, 0.3], [1.46, 6.1, 2.25], [9.98, 5.38, 1.39], [7.01, 2.53, 2.72], [11.15, 0.49, 5.59], [2.43, 1.93, 0.01], [7.86, 9.57, 3.9], [1.5, 10.16, 0.31], [2.96, 10.22, 8.56], [0.29, 1.57, 1.58], [4.44, 4.03, 7.08], [7.56, 1.97, 10.71], [7.64, 7.34, 10.5]], "Si": [[0.15, 7.39, 10.51], [6.92, 3.47, 10.64], [2.38, 3.41, 4.07], [11.32, 8.05, 3.97], [3.22, 9.26, 7.26], [5.09, 5.09, 1.11], [9.6, 4.39, 0.19], [1.53, 2.56, 1.22], [5.96, 9.49, 7.59], [4.09, 11.12, 9.32], [0.49, 8.4, 7.77], [10.61, 10.41, 5.99], [7.69, 10.54, 5.22], [6.98, 7.48, 0.56], [9.17, 1.81, 10.79], [11.01, 3.48, 9.19], [10.07, 6.1, 8.26], [2.09, 6.42, 3.71], [3.92, 8.65, 2.66], [10.32, 0.69, 1.57], [7.64, 1.08, 3.05], [1.9, 5.47, 0.84], [1.13, 1.31, 5.39]]}}, "density": {"method": "The volume that VASP's r²SCAN+rVV10 gave after the learned potential's quench.", "known_error": "It was 4% from the measured density (root mean square) in 45 oxide glasses and dense films.", "g_per_cm3": 2.72}, "thermal_conductivity": {"method": "Calculated by the harmonic theory of Allen and Feldman, in r²SCAN+rVV10 without spin, by our plane-wave PAW DFT code. That relaxed the cell's atoms again at its volume, to 0.003 eV/Å, and found its force constants by perturbation theory, at 500 eV and Γ. They were interpolated to 4×4×4 wavevectors, with the long-ranged forces of the Born charges. A mode's diffusivity sums its couplings to the others by the heat flux, and we gave that sum's delta function a Gaussian's standard deviation of 1.5 meV, which is four spacings of the lower half of the modes. The modes have Bose–Einstein statistics, and the structure is frozen at every temperature. Anharmonicity, the long free paths of sound waves, any electrons' heat and a film's interfaces are left out.", "known_error": "It usually reads low, and it failed its check on films. For about 55 bulk oxide glasses at room temperature, it gave a median 0.8 of the measured value, and 0.65 to 1.1 for eight in ten. About a quarter of those were measured as diffusivities, which we multiplied by our own heat capacities. For 19 oxide and nitride films the median was 0.8 too, but that range was 0.5 to 1.6, and it predicted the changes between one laboratory's films no better than assuming none. In–Zn and In–Ga–Zn oxides read 0.45 to 0.75, and no oxide of Hf or Zr could be checked. Other temperatures are nearly unchecked, and the cold values can be much lower still, as Si₃N₄'s was at 100 K.", "at_300_k_w_per_m_k": 0.69, "along_x_y_and_z_at_300_k_w_per_m_k": [0.801, 0.73, 0.539], "by_temperature_w_per_m_k": {"100 K": 0.386, "150 K": 0.511, "200 K": 0.591, "250 K": 0.648, "300 K": 0.69, "400 K": 0.749, "500 K": 0.786, "600 K": 0.811}}, "dielectric_response": {"method": "Perturbation theory in r²SCAN+rVV10 by our DFT code, on a shifted 2×2×2 mesh, with the ions' part from the harmonic modes at Γ. One soft mode can dominate that part in a cell.", "known_error": "These weren't themselves checked against measurements. In 356 oxide cells both constants were a median 2% above those of a method in VASP, whose static constant erred by about 25% against measured oxides. That one was 1.6 to 1.8 times too high for five of nine films with much La or Zr, and only 0.4 to 0.6 of the four highest measured constants, those of Nb₂O₅, SrTa₂O₆, LaLuO₃ and a bismuth borate.", "electronic_dielectric_constant": 2.3, "static_dielectric_constant": 4.27, "mean_born_charges_e": {"Ge": 3.17, "O": -1.59, "Si": 3.19}}, "run_times": ["r²SCAN+rVV10 relaxation, perturbation theory with a field and Allen–Feldman sums in our DFT code (99 atoms): 492 s on 16 vCPUs (AMD EPYC)."]}